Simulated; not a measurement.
{"material": "P4₂/n Zr₃Si(110) on I4/mmm Pt₂Si(112)", "family": "joints between two conductors", "design": {"substrate": "Pt2Si", "film": "Zr3Si", "fit": 1}, "method": "One abrupt interface between two stoichiometric slabs in vacuum, at 0 K, with the film strained to the substrate. Indices are on the axes of each space group's standard setting. Each crystal was relaxed beforehand in r²SCAN+rVV10 in VASP. The learned potential PET-MAD ranked its faces and endings, and with D3 chose the arrangement, and but for magnetic metals and some other magnets set the film's thinning and inner displacements and each slab's far face, which DFT holds as they are. r²SCAN+rVV10 in our DFT code (PAW, 480 eV, dipole correction) relaxed up to 6 Å on each side of the interface, and the same atoms of each slab alone, for up to three pairs of endings. The values are those of the pair with the highest work of separation less the cost of its two cuts, which is the potential's less what the bare slabs gain in DFT.", "check_against_measurements": {"summary": "The works were compared with published values for 30 pairs. The 6 pairs of solid elements, whose values rest on estimated surface energies, were 0.27 J/m² off (root mean square), but the 24 of a metal on a carbide, nitride or boride, mostly measured as liquid drops and then raised by 28% (the median by which the solid metals' calculated surface energies exceed their liquids' measured surface tensions), were 1.3 J/m² too high on average, and their differences hardly beat predicting none (1.15 against 1.26 J/m²). The work functions of 41 faces, nearly all of elements, were 0.31 eV off, and 0.11 eV too low on average. Works between other compounds, and the distance, are unchecked. About a fifth of the library was added after this comparison: most of its magnets, ordered alloys and semimetals, every crystal of over 24 atoms, and those with Pr, Nd or a noble gas.", "properties": {"work of separation": {"bar": "missed, with an error in a change of 1.18 J/m², against a bar of 0.45 and 1.44 for predicting no change", "least_change_taken_as_resolved": "1.45 J/m²"}, "contact potential": {"bar": "missed, with an error in a change of 0.41 eV, against a bar of 0.30 and 0.82 for predicting no change", "least_change_taken_as_resolved": "0.45 eV"}}}, "warnings": ["Only those faces of Zr₃Si that have small cells were tried, so it may have one of lower energy.", "Nothing tests how far the two crystals would react in time, or whether this interface could be grown. Other faces, endings or oxygen contents can give very different values."], "caution": "Some of these results are doubtful; see the notes after them.", "substrate": {"formula": "Pt2Si", "space_group": "I4/mmm", "lattice_lengths_A": [3.938, 3.938, 5.954], "face": "(112)", "cells_in_the_ending": 1, "outer_planes_before_relaxing": "Pt₂Si, Pt₂Si at 2.0 Å", "on_the_relaxed_bare_face": "each element's outermost atom lies at a depth of 0.0 Å for Si and 0.1 Å for Pt", "bare_work_function_eV": 5.29}, "film": {"formula": "Zr3Si", "space_group": "P4_2/n", "lattice_lengths_A": [11.0, 11.0, 5.432], "face": "(110)", "cells_in_the_ending": 1, "outer_planes_before_relaxing": "Zr₄, Zr₄ at 0.5 Å, Zr₂ at 1.8 Å, Si₂ at 2.3 Å", "on_the_relaxed_bare_face": "each element's outermost atom lies at a depth of 0.0 Å for Zr and 2.2 Å for Si", "note": "The lattice lengths are the unstrained crystal's, and the bare levels the strained film's.", "bare_work_function_eV": 3.77}, "fit": "1 cell of Zr₃Si(110) on 4 of Pt₂Si(112), with [001] along [1-10], in 90.8 Å² and 136 atoms; the film is strained by +4.8% and +2.5% in the plane and −2.4% along its normal", "values": {"work_of_separation_J_per_m2": 4.18, "shortest_distance_across_A": 2.65, "contact_potential_eV": -1.52}, "standard_errors": {}, "definitions": {"work_of_separation_J_per_m2": "The energy to part the interface into two relaxed slabs, with the film still strained.", "shortest_distance_across_A": "The shortest distance between an atom of the substrate and one of the film.", "contact_potential_eV": "The film's work function less the substrate's, on the bare faces that join."}, "search": ["the learned potential PET-MAD, with D3's dispersion, relaxed 48 placings of 3 pairs of endings, and has a work of separation of 4.51 J/m² for this one", "Pt₂Si ends, before relaxing and in one cell of its face, in Pt₂Si, Pt₂Si at 2.0 Å", "Zr₃Si ends, before relaxing and in one cell of its face, in Zr₄, Zr₄ at 0.5 Å, Zr₂ at 1.8 Å, Si₂ at 2.3 Å"], "other_endings": ["in the same DFT with Zr₃Si ending in Zr₂, Si₂ at 0.5 Å, Zr₂Si₂ at 1.1 Å, Zr₄ at 1.6 Å, which ranks 0.58 J/m² behind: contact potential −1.54 eV and work of separation 3.62 J/m², with a bare work function of 3.76 eV for Zr₃Si and Si–Pt nearest across (its joined cell's furthest atom, of Zr, moved 1.11 Å)", "in the same DFT with Zr₃Si ending in Zr₄, Zr₂Si₂ at 0.5 Å, Si₂ at 1.1 Å, Zr₂ at 1.6 Å, which ranks 0.58 J/m² behind: contact potential −1.76 eV and work of separation 3.64 J/m², with a bare work function of 3.54 eV for Zr₃Si and Si–Si nearest across (its joined cell's furthest atom, of Pt, moved 1.05 Å)"], "bonding": "shortest distance across 2.65 Å (Zr–Si, the film's atom first); contacts within 1.17 times their covalent radii and 0.7 Å of both atoms' shortest: Zr–Si 17.6 per nm² at 2.65–3.31 Å, Zr–Pt 29.7 per nm² at 2.71–3.41 Å", "structure": {"cell_A": [[0.0, 5.569, 0.0], [-16.306, 0.0, 0.0], [0.0, 0.0, 40.32]], "symbols": "Pt Pt Si Pt Pt Si Pt Pt Si Pt Pt Si Pt Pt Si Pt Pt Si Pt Pt Si Pt Pt Si Pt Pt Si Pt Pt Si Pt Pt Si Pt Pt Si Pt Pt Si Pt Pt Si Pt Pt Si Pt Pt Si Pt Pt Si Pt Pt Si Pt Pt Si Pt Pt Si Pt Pt Si Pt Pt Si Pt Pt Si Pt Pt Si Zr Zr Si Si Zr Zr Si Si Zr Zr Zr Zr Zr Zr Zr Zr Si Si Zr Zr Si Si Zr Zr Zr Zr Zr Zr Zr Zr Zr Zr Zr Zr Si Si Zr Zr Si Si Zr Zr Zr Zr Zr Zr Zr Zr Si Si Zr Zr Si Si Zr Zr Zr Zr Zr Zr Zr Zr Zr Zr", "substrate_atoms": 72, "positions_from_the_learned_potential_A": [[-11.85, 1.43, 7.55], [-11.85, 4.14, 7.55], [-9.82, 2.79, 7.43], [-9.83, 4.19, 9.51], [-9.82, 1.39, 9.5], [-11.87, 0.0, 9.44], [-11.89, 1.39, 11.5], [-11.9, 4.18, 11.5], [-9.86, 2.79, 11.49], [-9.86, 4.18, 13.46], [-9.87, 1.38, 13.46], [-11.9, 5.57, 13.49], [-11.84, 1.38, 15.47], [-11.83, 4.18, 15.45], [-9.86, 2.79, 15.47], [-9.86, 4.16, 17.53], [-9.85, 1.44, 17.54], [-11.77, 0.02, 17.76], [-7.78, 1.43, 7.55], [-7.78, 4.14, 7.55], [-5.74, 2.79, 7.43], [-5.75, 4.19, 9.51], [-5.75, 1.39, 9.5], [-7.79, 0.0, 9.44], [-7.82, 1.39, 11.5], [-7.82, 4.18, 11.5], [-5.78, 2.79, 11.49], [-5.77, 4.19, 13.48], [-5.76, 1.38, 13.49], [-7.82, 0.0, 13.49], [-7.9, 1.39, 15.44], [-7.89, 4.19, 15.45], [-5.81, 2.79, 15.42], [-6.02, 4.14, 17.43], [-6.06, 1.41, 17.42], [-7.98, 0.0, 17.89], [-3.7, 1.43, 7.55], [-3.7, 4.14, 7.55], [-1.66, 2.79, 7.43], [-1.67, 4.19, 9.51], [-1.67, 1.39, 9.5], [-3.71, 0.0, 9.44], [-3.74, 1.39, 11.5], [-3.74, 4.18, 11.5], [-1.71, 2.79, 11.49], [-1.71, 4.16, 13.56], [-1.71, 1.4, 13.56], [-3.72, 5.57, 13.57], [-3.73, 1.4, 15.62], [-3.73, 4.17, 15.62], [-1.71, 2.78, 15.7], [-1.59, 4.1, 17.9], [-1.68, 1.4, 17.92], [-3.99, 0.0, 17.57], [-15.93, 1.43, 7.55], [-15.93, 4.14, 7.55], [-13.89, 2.79, 7.43], [-13.9, 4.19, 9.51], [-13.9, 1.39, 9.5], [-15.94, 0.0, 9.44], [-15.97, 1.39, 11.5], [-15.97, 4.18, 11.5], [-13.94, 2.79, 11.49], [-13.96, 4.19, 13.49], [-13.96, 1.37, 13.48], [-16.01, 5.57, 13.56], [-16.0, 1.39, 15.6], [-15.99, 4.16, 15.59], [-13.92, 2.78, 15.41], [-13.73, 4.17, 17.4], [-13.76, 1.43, 17.43], [-15.8, 5.57, 17.59], [-1.05, 2.71, 32.88], [-9.2, 0.09, 32.89], [-14.98, 1.34, 32.68], [-6.83, 1.46, 32.69], [-14.55, 4.14, 32.14], [-6.4, 4.22, 32.15], [-3.46, 4.08, 32.11], [-11.61, 4.29, 32.11], [-4.16, 1.38, 31.76], [-12.32, 1.41, 31.76], [-1.11, 5.55, 31.59], [-9.26, 2.81, 31.59], [-1.73, 2.88, 30.0], [-9.88, 5.5, 30.0], [-15.01, 1.58, 29.97], [-6.86, 1.22, 29.97], [-15.68, 4.41, 29.62], [-7.52, 3.96, 29.63], [-4.67, 4.3, 29.61], [-12.82, 4.07, 29.61], [-4.18, 1.58, 29.02], [-12.34, 1.23, 29.01], [-1.64, 0.16, 28.51], [-9.8, 2.64, 28.5], [-14.48, 0.04, 27.33], [-6.32, 2.75, 27.33], [-16.2, 2.97, 27.23], [-8.05, 5.39, 27.24], [-11.13, 5.41, 26.87], [-2.99, 2.97, 26.87], [-12.85, 2.76, 26.78], [-4.71, 0.05, 26.78], [-9.37, 2.61, 25.58], [-1.23, 0.17, 25.58], [-6.86, 1.2, 25.13], [-15.01, 1.59, 25.13], [-6.38, 4.06, 24.53], [-14.55, 4.33, 24.53], [-11.64, 3.98, 24.49], [-3.49, 4.39, 24.49], [-12.32, 1.25, 24.14], [-4.19, 1.55, 24.13], [-9.32, 5.51, 23.9], [-1.12, 2.87, 24.13], [-9.89, 2.79, 22.28], [-1.66, 5.55, 22.68], [-6.96, 1.55, 22.36], [-14.93, 1.39, 22.35], [-7.61, 4.35, 21.82], [-15.55, 4.06, 21.88], [-12.67, 4.08, 22.02], [-4.68, 4.05, 22.03], [-12.08, 1.32, 21.46], [-4.29, 1.38, 21.47], [-9.77, 0.0, 20.29], [-1.74, 2.7, 21.03], [-6.05, 5.56, 19.81], [-15.55, 2.86, 19.05], [-7.94, 2.83, 19.26], [-0.33, 0.16, 20.11], [-2.98, 5.32, 19.96], [-11.78, 2.8, 19.12], [-4.11, 2.68, 18.89], [-13.75, 5.57, 19.77]], "relaxed_positions_A": [[-11.85, 1.43, 7.55], [-11.85, 4.14, 7.55], [-9.82, 2.79, 7.43], [-9.83, 4.19, 9.51], [-9.82, 1.39, 9.5], [-11.87, 0.0, 9.44], [-11.89, 1.39, 11.5], [-11.9, 4.18, 11.5], [-9.86, 2.79, 11.49], [-9.86, 4.18, 13.45], [-9.87, 1.39, 13.45], [-11.9, 5.57, 13.49], [-11.84, 1.37, 15.47], [-11.83, 4.17, 15.43], [-9.85, 2.79, 15.47], [-9.86, 4.16, 17.51], [-9.81, 1.43, 17.53], [-11.75, 0.04, 17.78], [-7.78, 1.43, 7.55], [-7.78, 4.14, 7.55], [-5.74, 2.79, 7.43], [-5.75, 4.19, 9.51], [-5.75, 1.39, 9.5], [-7.79, 0.0, 9.44], [-7.82, 1.39, 11.5], [-7.82, 4.18, 11.5], [-5.78, 2.79, 11.49], [-5.76, 4.19, 13.49], [-5.75, 1.38, 13.49], [-7.81, -0.0, 13.48], [-7.89, 1.4, 15.4], [-7.87, 4.2, 15.44], [-5.81, 2.79, 15.44], [-6.05, 4.14, 17.46], [-6.14, 1.42, 17.45], [-8.0, -0.03, 18.03], [-3.7, 1.43, 7.55], [-3.7, 4.14, 7.55], [-1.66, 2.79, 7.43], [-1.67, 4.19, 9.51], [-1.67, 1.39, 9.5], [-3.71, 0.0, 9.44], [-3.74, 1.39, 11.5], [-3.74, 4.18, 11.5], [-1.71, 2.79, 11.49], [-1.71, 4.16, 13.57], [-1.71, 1.41, 13.57], [-3.71, 5.56, 13.57], [-3.73, 1.41, 15.62], [-3.73, 4.17, 15.62], [-1.71, 2.78, 15.73], [-1.59, 4.11, 17.93], [-1.66, 1.4, 17.95], [-4.05, 0.01, 17.57], [-15.93, 1.43, 7.55], [-15.93, 4.14, 7.55], [-13.89, 2.79, 7.43], [-13.9, 4.19, 9.51], [-13.9, 1.39, 9.5], [-15.94, 0.0, 9.44], [-15.97, 1.39, 11.5], [-15.97, 4.18, 11.5], [-13.94, 2.79, 11.49], [-13.96, 4.19, 13.49], [-13.95, 1.38, 13.49], [-16.02, 5.57, 13.55], [-16.0, 1.39, 15.59], [-15.99, 4.17, 15.58], [-13.92, 2.78, 15.42], [-13.69, 4.17, 17.4], [-13.77, 1.45, 17.44], [-15.78, 5.56, 17.57], [-1.03, 2.69, 32.93], [-9.19, 0.06, 32.93], [-14.97, 1.32, 32.73], [-6.81, 1.43, 32.73], [-14.53, 4.12, 32.19], [-6.38, 4.2, 32.19], [-3.44, 4.05, 32.15], [-11.59, 4.27, 32.15], [-4.15, 1.36, 31.8], [-12.3, 1.39, 31.8], [-1.09, 5.53, 31.64], [-9.24, 2.78, 31.64], [-1.71, 2.86, 30.04], [-9.86, 5.47, 30.05], [-15.0, 1.56, 30.01], [-6.84, 1.2, 30.01], [-15.66, 4.39, 29.67], [-7.5, 3.94, 29.67], [-4.65, 4.28, 29.66], [-12.81, 4.05, 29.66], [-4.17, 1.56, 29.06], [-12.32, 1.2, 29.06], [-1.62, 0.14, 28.55], [-9.78, 2.62, 28.55], [-14.47, 0.02, 27.38], [-6.31, 2.73, 27.37], [-16.19, 2.95, 27.28], [-8.03, 5.37, 27.28], [-11.11, 5.38, 26.92], [-2.97, 2.95, 26.92], [-12.83, 2.74, 26.82], [-4.69, 0.03, 26.83], [-9.36, 2.59, 25.62], [-1.21, 0.14, 25.63], [-6.84, 1.18, 25.17], [-14.99, 1.57, 25.18], [-6.36, 4.03, 24.58], [-14.53, 4.3, 24.58], [-11.62, 3.96, 24.54], [-3.47, 4.36, 24.54], [-12.3, 1.22, 24.18], [-4.17, 1.53, 24.18], [-9.29, 5.48, 23.99], [-1.12, 2.83, 24.19], [-9.86, 2.78, 22.33], [-1.65, 5.49, 22.7], [-6.94, 1.57, 22.41], [-14.91, 1.38, 22.38], [-7.6, 4.38, 21.88], [-15.53, 4.06, 21.89], [-12.65, 4.07, 22.07], [-4.65, 4.04, 22.07], [-12.07, 1.32, 21.5], [-4.25, 1.37, 21.5], [-9.79, -0.0, 20.36], [-1.71, 2.71, 21.09], [-6.01, 5.58, 19.84], [-15.57, 2.94, 19.06], [-7.97, 2.83, 19.35], [-0.28, 0.23, 20.14], [-2.94, 5.3, 19.96], [-11.72, 2.8, 19.17], [-4.1, 2.64, 18.91], [-13.72, 5.59, 19.78]], "largest_force_eV_per_A": 0.032}, "notes_on_the_results": {"warnings": ["The joined cell has rearranged, moving an atom of Zr in Zr₃Si by 1.3 Å, and another search could end elsewhere."]}, "run_times": ["structure search with the learned potential PET-MAD and D3 (136 atoms): 359 s on 16 vCPUs (AMD EPYC).", "r²SCAN+rVV10 relaxation of a slab in our DFT code, 7 runs (64 to 136 atoms): 99 to 819 s each on 16 vCPUs (AMD EPYC, Intel Xeon).", "r²SCAN+rVV10 single point of a slab in our DFT code, 7 runs (64 to 136 atoms): 50 to 295 s each on 16 vCPUs (AMD EPYC)."]}